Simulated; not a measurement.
{"formula": "Ba3SrSb2O9", "space_group": "P-1", "property": "point defect", "of": {"defect": "La on Ba's site", "site": ["Ba", "2i", 0.0115, 1.005, 0.2498]}, "method": {"name": "r²SCAN supercell at one k-point, searched from several starting structures in PBEsol, relaxed in VASP, given its energies by single points in our DFT code, corrected for its size, and set against HSE06's band edges", "program": "VASP 6.6.1 for the supercells' structures, with our DFT code for their energies, our DFT code for the band edges and the permittivity, and pydefect 0.10.1 for the correction", "known_error": "Twenty donors' levels were 0.15 eV from measured ones on average, but the seven deeper than 0.1 eV were 0.4 off and the worst 1.4; formation energies were 0.5 eV off for Schottky and Frenkel pairs, nearly all in halides, and a like calculation of neutral oxygen vacancies was 0.8 eV off. All those tests but the oxygen vacancies' had VASP's energies for the supercells, and not our DFT code's. The cells weren't relaxed again in our DFT code, which would usually change the energies only slightly."}, "notes": ["Where La has a partly filled d or f shell, its levels are less sure, since r²SCAN misplaces such a shell.", "The remaining notes are on the crystal's structure and ground state.", "The gap in r²SCAN is typically 20 to 30% too narrow, by our tests."], "caution": "Some of these results are doubtful; see the notes after them.", "values": {"host_band_gap_eV": 5.12, "stable_charges": null, "transition_levels": [{"charges": "+1/0", "above_valence_band_eV": null, "below_conduction_band_eV": null}, {"charges": "0/-1", "above_valence_band_eV": null, "below_conduction_band_eV": null}], "formation_energy_with_fermi_level_at_valence_band_top_eV": {"+1": -2.15, "0": null, "-1": 5.76}, "formation_energy_with_fermi_level_in_mid_gap_eV": 0.41, "growth_for_these_energies": {"favours_the_defect": "most", "chemical_potentials_from_elements_at_0_K_eV": {"La": -5.91, "Ba": -3.76}, "in_equilibrium_with": ["solid Sr₂Sb₂O₇ from the Materials Project", "solid Sr₂Sb₂O₅ (structure by analogy)", "solid Ba₂LaSbO₆ from the Materials Project"]}, "unpaired_electrons": {"+1": 0, "0": 1, "-1": 0}}, "structure": {"cell": {"a": 6.114, "b": 6.118, "c": 15.173, "alpha": 90.17, "beta": 91.99, "gamma": 119.79}, "sites": [["Ba", "2i", 0.0115, 1.005, 0.2498], ["Ba", "2i", 0.3087, 0.6465, 0.9067], ["Ba", "2i", 0.3567, 0.6781, 0.5976], ["Sr", "1a", 0, 0, 0], ["Sr", "1b", 0, 0, 0.5], ["Sb", "2i", 0.3087, 0.6493, 0.344], ["Sb", "2i", 0.3591, 0.6874, 0.1562], ["O", "2i", 0.0542, 0.5641, 0.2346], ["O", "2i", 0.0815, 0.327, 0.3939], ["O", "2i", 0.1761, 0.8421, 0.3981], ["O", "2i", 0.1774, 0.3999, 0.0767], ["O", "2i", 0.2756, 0.908, 0.0906], ["O", "2i", 0.3131, 0.1996, 0.891], ["O", "2i", 0.4151, 0.2602, 0.5713], ["O", "2i", 0.4378, 0.486, 0.2544], ["O", "2i", 0.5151, 0.9468, 0.2612]], "relaxed_in": "r²SCAN", "starting_structure": "a measured one from the Crystallography Open Database"}, "ground_state": {"method": "r²SCAN", "program": "our DFT code", "energy_above_hull_meV_per_atom": 0, "magnetic_order": "none"}, "notes_on_the_results": {"notes": ["Charges from +1 to −1 were calculated, in a supercell of 90 atoms whose images lie 10.6 Å apart. There, at one mean-value k-point, away from Γ, VASP relaxed 15 defect structures with PBEsol, and then, with r²SCAN, the best at each charge that the defect held. A relaxation stops, often at its first step in the second functional, once it is predicted to gain under 4 meV more in the first or 8 meV in the second, and that gain is counted. One that runs out of steps may have up to 50 meV left. The size correction (after Kumagai and Oba) uses a static permittivity of 16 to 28 by axis. Of three sites it is on the one that is lowest at a charge of +1, by 0.24 and 0.37 eV in PBEsol. Its other charges were started only there, and on another site its levels may differ.", "Aligned by the mean electrostatic potential, HSE06's valence-band top lies 0.80 eV below r²SCAN's, and its conduction-band bottom 0.24 eV above r²SCAN's, whose gap is 4.09 eV with the supercell's settings. These values leave out spin–orbit coupling, which hardly changes the ground state's gap. Unless it is said below, a deep level stays put while those edges move, so its depth changes by that edge's shift.", "The formation energies and levels are from single points in our DFT code with r²SCAN, at the same k-point, on the structures that VASP relaxed: the perfect cell's and the defect's at charges of +1, 0 and −1, and also as the trapped electron distorts it. The elements' energies are our DFT code's too, as the chemical potentials are. The structures, the spins, the orbitals that decide which states count and the relaxation that follows a capture are VASP's. So are r²SCAN's own gap and band edges above.", "The charges' crossing (+1/−1) lies 3.96 eV above the valence-band top.", "At a charge of +1, it has 7 O at 2.41 to 2.76 Å, where Ba had 8 O at 2.70 to 3.27 Å (of which 1 O is now 3.37 Å away), and lies 0.3 Å off the site. At a charge of −1, it has 7 O at 2.35 to 2.83 Å, where Ba had 8 O at 2.70 to 3.27 Å (of which 1 O is now 3.58 Å away), and lies 0.5 Å off the site, and one O atom has moved 1.3 Å off its site. At a charge of 0 the defect has the localised electron. 30% of its orbital is on one Sb, with 61% in all on five O nearby. The Sb's 6 bonds to O, of 1.93 to 2.14 Å, lengthen by between 0.02 and 0.63 Å. The Sb moves 0.19 Å relative to those neighbours.", "The following capture's numbers are only for information, and aren't settled, since the energy of one of its two charges isn't. At a charge of 0 the defect can capture a hole from the valence-band top, which frees 3.79 eV. The atoms then move, by 7.0 amu^½ Å in mass-weighted distance, and give 2.07 eV to phonons, so the emission peaks at 1.73 eV. Of that relaxation, 0.31 eV is the correction for the cell's size, mostly for the ions' polarisation beyond it. The motion and its forces are only those within the cell. By the forces that set off that motion, the phonons' mean energy is 44 meV, and so the Huang–Rhys factor is 47. That makes the band 0.71 eV wide at half its height in the cold, and 0.85 eV at 300 K. The two states' parabolas cross 0.36 eV up, which is the classical barrier to capture without light. Any error in HSE06's gap passes into these energies.", "At a charge of 0 the electron is loosely trapped. In our tests such ones came out up to 1.1 eV deeper than in HSE06, so that charge's energy and levels aren't settled.", "These numbers aren't settled, and are only for information. The charges that came out stable are +1, 0 and −1. With the Fermi level at the valence-band top, the formation energy came out at 1.64 eV at a charge of 0. A localised carrier's energy is from an orbital of the distorted cell without it, and moves with its band edge from r²SCAN to HSE06. Counted from the valence-band top, the runs put the level (+1/0) at 3.79 eV and the level (0/−1) at 4.12 eV.", "O₂ is taken as no richer than at 1000 K and 1 bar, and all else is at 0 K. With the Fermi level less than 2.15 eV above the valence-band top its energy is below zero, so it would form until it had pushed the Fermi level back.", "Only the nearest neighbours are listed, so longer bonds may be left out. HSE06 often makes so wide a gap too narrow, by a few tenths of an eV or, in the widest, by over 2 eV, so levels may lie further from one edge or both than is given, and one just inside the true gap may be missed. The edges' error also passes into the formation energies of charged states, and of those with a shallow or localised carrier."]}, "run_times": {"this_property": ["Our DFT code, r²SCAN single point (30 atoms, 24 k-points): 8 s on 16 vCPUs (Intel Xeon).", "Our DFT code, HSE06 single point with band energies (30 atoms, 12 k-points, bands at 4 k-points): 5.0 min on 16 vCPUs (Intel Xeon).", "Our DFT code, r²SCAN single point with band energies (30 atoms, 50 k-points, bands at 4 k-points): 22 s on 16 vCPUs (Intel Xeon).", "Our DFT code, r²SCAN DFPT Γ-point phonons, permittivity and Born charges with their ground state (30 atoms, 24 k-points, further k-points of its own for the field's response): 2.7 min on 16 vCPUs (AMD EPYC).", "pydefect, finite-size charge corrections, 26 runs: 2 to 3 s each on 4 vCPUs, summing to 60 s.", "Our DFT code, r²SCAN single point, 5 runs (90 atoms, 1 k-point): from 32 s to 5.4 min (both of those: charged cell) on 4 vCPUs (Intel Xeon), summing to 11 min.", "Our DFT code, r²SCAN single point with band energies (30 atoms, 50 k-points, bands at 13 k-points): 2.0 min on 4 vCPUs (Intel Xeon).", "Its runs, timed or not, include those on the perfect crystal, and any on an element, but not those behind its hull of competing phases."]}}